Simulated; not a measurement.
{"what": "the In 3d XPS line, atom by atom", "series": ["the In 3d line in this stack, by the atom's bonds and depth, with typical atoms of the commonest and the most unlike bondings", "the In 3d line of In in each bonding at an interface, from that of the InAs there, by the stack"], "stack": "Al₂O₃ on In-terminated InAs(001)", "model": "The clean cell has 256 atoms and is 12.2 × 12.2 Å in the plane. It repeats 16 Å of InAs and 13 Å of amorphous Al₂O₃, with no vacuum. The cell is a periodic stack of 16 Å of InAs(001), at its own r²SCAN lattice in the plane, and 13 Å of amorphous Al₂O₃, of about 3.2 g/cm³. The channel's two faces have 34 In–O and 2 In–H bonds. The film has just enough oxygen to close every shell. The learned potentials NEP89 and PET-MAD melted the film and cooled it over about 140 ps, with restraints that kept the faces' chosen bonds, the layers and a small dipole, and kept it from crystallising. It was chosen from several such quenches for a clean gap and a weak field in the channel, in r²SCAN. r²SCAN made and undid 24 defects in it, to let it settle, and relaxed its atoms and its period. A real interface has many local structures, and this is only one model.", "method": "XPS binding energies by ΔSCF in VASP 6.6.1, with plane waves to 420 eV and PAW potentials, in the screened hybrid HSE06, the meta-GGA r²SCAN and the GGA PBEsol, each self-consistent. A binding energy is the total energy with one core electron taken from one atom, less the ground state's, with the atoms held. The valence electrons relax about the hole. The hole is spherical and has no spin, and the other core electrons are frozen, so there are no multiplets, spin–orbit splittings, satellites or widths. The structures were relaxed beforehand in our DFT code's HSE06. The runs have the one k-point (¼, ¼, ¼). The electron leaves the cell, and the hole's periodic images are removed by this study's own solution of Komsa and Pasquarello's model, with the layers' calculated optical permittivities. That leaves a lone hole at its nearest interface, with the thick layer on each side going on for ever, and with any layer of under 8.5 Å between them as it is. No layer has free carriers. The PAW files are Al_GW, As_GW, H, In_d and O. VASP's warning from BRMIX comes once, as a charged cell's run starts from neutral atoms' densities, and is harmless there. Where mixing didn't settle, a run went on by direct minimisation, and any error from FEXCP is that first try's.", "known_errors": "Against measurements, this study's HSE06 values (r²SCAN's at metals) were off on average by 0.32 eV (28.4%) in 55 shifts of atoms at interfaces or defects (with the right sign in 50 of the 51 of 0.3 eV or more), 0.33 eV (12.1%) in 16 shifts between layers (with the right sign in 16 of the 16 of 0.3 eV or more) and 0.42 eV (42% of a typical shift of 1 eV) in 38 lines counted from another element's or from a metal's Fermi level. Our marks are 25% with nine right signs in ten for each of the first two groups, and 0.5 eV for the third. By those, the first misses. Without GeO₂'s values, whose miss led us to change Ge's PAW file, the first group was 0.29 eV (26.6%) off, and the first misses. 49 more measured values have no calculated one. A measured peak's assignment to a bonding is itself often inferred, and some were measured on another shell, as Ga's and Ge's 3d. Of the shifts in the first two groups, In's 2 were 0.20 eV (41%) off, too small. As a test of the frozen core, HSE06's shifts between gas molecules were set against all-electron ΔSCF in PySCF: In 3d was, in one shift, within 0.01 eV (1%). In r²SCAN, a cell of twice the area moved six shifts in three clean stacks by up to 0.04 eV (4% of a shift of 1 eV), and a 4 × 4 mesh of k-points by up to 0.01. A shift between two layers includes this model's interface dipole. Its error can only be judged from the band offsets, which have the functional's own error too. In our DFT code's HSE06 its barrier for holes from InAs into amorphous Al₂O₃, as a mean over its interfaces, is 0.59 eV (22%) under the median of 2 laboratories' measurements.", "conventions": "A shift is positive where the binding energy is higher, and counts from a layer's mean line in the clean stack: In 3d from that of the InAs. A mean line is that of the layer's regular inner atoms, with their mean initial state and the mean screening of up to three of them. A shift's initial-state part is that of the core's Kohn–Sham level in the ground state, and its final-state part is the rest, which comes from how the hole is screened. Each binding energy is calculated as a difference from the same line in a gas. A shift uses no measured value. The valence edge of InAs is its bulk's, at the layer's middle in the clean stack, in each functional's own bands, and a crystal's includes spin–orbit coupling. Its distance from this cell's last filled level is our DFT code's, with r²SCAN's for PBEsol. A measurement from the Fermi level is higher by that level's height over the edge. An IAO charge is an atom's charge in our DFT code's intrinsic atomic orbitals, in HSE06, without the hole. Atoms keep their numbers in the clean stack. A depth counts from the plane that divides two layers, which an interface's own atoms can lie on either side of. Interface 1 is the upper cation-terminated (001) face of InAs under Al₂O₃. Interface 2 is the lower cation-terminated (001) face of InAs under Al₂O₃.", "mean_lines": [{"line": "In 3d", "layer": "InAs", "inner_atoms": 32, "of_which_a_hole_counts_in_the_mean": 1, "shift_eV": "the zero", "In 3d binding energy from the valence edge of InAs, less that of gaseous InCl₃ from the vacuum, eV": {"HSE06": -9.49, "r²SCAN": -9.28, "PBEsol": -9.03}, "standard_deviation_of_their_initial_state_shifts_in_PBEsol_eV": 0.05, "slope_of_the_layer's_initial_state_shifts_along_z_in_PBEsol_eV_per_nm": 0.02, "part of the line that is screening by the other layers, in the continuum model, eV": 0.03}], "atoms_with_a_hole": [{"atom": "In54", "place": "6.7 Å into the InAs from interface 1", "bonds_angstrom": {"As61": 2.633, "As45": 2.639, "As62": 2.641, "As46": 2.643}, "iao_charge": 0.26, "In 3d shift, eV": {"HSE06": 0.0, "r²SCAN": 0.0, "PBEsol": 0.01}, "parts_of_PBEsol's_shift_eV": {"initial_state": 0.01, "final_state": 0.0}}, {"atom": "In88", "place": "1.0 Å into the InAs from interface 1", "bonds_angstrom": {"H100": 1.8, "O91": 2.226, "O227": 2.386, "As79": 2.589, "As80": 2.633}, "iao_charge": 0.64, "In 3d shift, eV": {"HSE06": -0.17, "r²SCAN": -0.16, "PBEsol": -0.23}, "parts_of_PBEsol's_shift_eV": {"initial_state": -0.55, "final_state": 0.32}}, {"atom": "In1", "place": "at interface 2", "bonds_angstrom": {"O105": 2.137, "O138": 2.233, "O101": 2.245, "As14": 2.664, "As9": 2.906}, "iao_charge": 0.91, "In 3d shift, eV": {"HSE06": 0.43, "r²SCAN": 0.39, "PBEsol": 0.28}, "parts_of_PBEsol's_shift_eV": {"initial_state": -0.13, "final_state": 0.41}}, {"atom": "In7", "place": "0.7 Å into the InAs from interface 2", "bonds_angstrom": {"O103": 2.052, "O111": 2.096, "As12": 2.614, "As15": 2.616}, "iao_charge": 0.8, "In 3d shift, eV": {"HSE06": 0.11, "r²SCAN": 0.1, "PBEsol": 0.06}, "parts_of_PBEsol's_shift_eV": {"initial_state": -0.34, "final_state": 0.4}}, {"atom": "In8", "place": "0.8 Å into the InAs from interface 2", "bonds_angstrom": {"H112": 1.701, "O103": 2.126, "As16": 2.603, "As13": 2.613}, "iao_charge": 0.56, "In 3d shift, eV": {"HSE06": -0.34, "r²SCAN": -0.33, "PBEsol": -0.32}, "parts_of_PBEsol's_shift_eV": {"initial_state": -0.62, "final_state": 0.3}}], "agreement_of_the_functionals_on_those_shifts": {"margin": 0.1, "all methods": {"on_each_atom's_sign": {"agree": 3, "disagree": 0, "too_close_to_tell": 2}, "on_each_pair's_order": {"agree": 8, "disagree": 0, "too_close_to_tell": 2}}, "r²SCAN against HSE06": {"on_each_atom's_sign": {"agree": 3, "disagree": 0, "too_close_to_tell": 2}, "on_each_pair's_order": {"agree": 9, "disagree": 0, "too_close_to_tell": 1}, "mean_difference": -0.006, "mean_absolute_difference_as_percent_of_the_mean_size": 6.7, "mean_absolute_difference_in_changes_between_atoms_as_percent_of_their_mean_size": 6.6}, "PBEsol against HSE06": {"on_each_atom's_sign": {"agree": 3, "disagree": 0, "too_close_to_tell": 2}, "on_each_pair's_order": {"agree": 8, "disagree": 0, "too_close_to_tell": 2}, "mean_difference": -0.046, "mean_absolute_difference_as_percent_of_the_mean_size": 27.6, "mean_absolute_difference_in_changes_between_atoms_as_percent_of_their_mean_size": 22.5}}, "PBEsol's initial-state shifts of all the In atoms, with no hole": [{"layer": "InAs", "bonded_to": "four As", "atoms": 32, "mean_eV": 0.0, "range_eV": [-0.1, 0.14]}, {"layer": "InAs", "bonded_to": "two As, one H and one O", "atoms": 1, "mean_eV": -0.62}, {"layer": "InAs", "bonded_to": "two As, two O and one H", "atoms": 1, "mean_eV": -0.55}, {"layer": "InAs", "bonded_to": "two As and two O", "atoms": 11, "mean_eV": -0.29, "range_eV": [-0.84, 0.15]}, {"layer": "InAs", "bonded_to": "three O and two As", "atoms": 3, "mean_eV": -0.25, "range_eV": [-0.45, -0.13]}], "median minutes for one hole on 32 CPUs, with each functional starting from the last one's orbitals": {"PBEsol": 9.0, "r²SCAN": 8.2, "HSE06": 40.3}, "run_times": ["single points of the ground state in VASP, in PBEsol, then r²SCAN, then HSE06 (256 atoms): 3,661 s on 32 vCPUs (AMD EPYC).", "single points with a core hole in VASP, in PBEsol, then r²SCAN, then HSE06, 5 runs (256 atoms): 2,461 to 4,323 s each on 32 vCPUs (AMD EPYC, Intel Xeon)."]}